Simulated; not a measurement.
{"formula": "HfRhPt4", "space_group": "C2/m", "property": "relaxed structure and formation energy", "method": {"name": "r²SCAN", "program": "our DFT code", "known_error": "On alloys and other crystals with few anions or none in our tests, it missed measured formation enthalpies by 0.05 eV per atom and volumes by 1.5% on average. Its competing phases and elements may have used any of our builds. Put on one zero, their energies agreed within 0.13 meV per atom in nine of ten, but about one magnetic run in fifty ended in another state."}, "notes": ["A learned potential took the relaxation's first steps, and DFT finished it. No distortion of lower symmetry was looked for, except any that an order of spins or orbitals brings, so the crystal may be unstable against one.", "The values with spin–orbit coupling rest on a further run, with no atom moved. All the others leave it out. In our tests on six compounds, our DFT code and VASP differed by 0.01 eV per atom on average in the coupling's effect on the formation energy.", "The hull is built from a list of measured and predicted phases of these elements, in the same method. Most of those were relaxed by a learned potential and then loosely by DFT, which in a few left the potential's cell as it was.", "In our tests the cohesive energies of 22 transition metals missed by 0.4 eV per atom on average, and a compound carries its elements' errors in proportion.", "The states at the Fermi level are averaged over about 0.1 eV.", "A label such as Pt1 counts that element's sites, in the structure's order.", "The formation energy is relative to hcp Hf, fcc Rh and fcc Pt.", "Our list of phases has no other structure of this formula, so none was compared."], "values": {"formation_energy_eV_per_atom": -0.701, "energy_above_hull_meV_per_atom": 80, "cohesive_energy_eV_per_atom": 6.46, "band_gap_eV": 0.0, "states_at_fermi_level_per_eV_per_atom": 0.73, "unenhanced_sommerfeld_coefficient_mJ_per_K2_per_mol_of_atoms": 1.72, "density_g_per_cm3": 18.78, "volume_Å3_per_atom": 15.65, "magnetic_order": "none", "formation_energy_with_spin_orbit_eV_per_atom": -0.683, "band_gap_with_spin_orbit_eV": 0.0, "states_at_fermi_level_with_spin_orbit_per_eV_per_atom": 0.72, "dimensions_of_bonding": 3, "is_polar": false, "nearest_neighbours_Å": {"Pt–Pt": 2.78, "Hf–Rh": 2.79}, "neighbours": {"Hf": "2 Rh at 2.79 Å and 10 Pt (4 at 2.80, 4 at 2.81 and 2 at 2.85 Å) [cuboctahedron]", "Rh": "2 Hf at 2.79 Å and 10 Pt (4 at 2.79 and 6 at 2.82 Å) [cuboctahedron]", "Pt1": "7 Pt at 2.78 to 2.84 Å, 2 Rh at 2.79 Å and 3 Hf (2 at 2.80 and 1 at 2.85 Å) [cuboctahedron]", "Pt2": "7 Pt at 2.79 to 2.85 Å, 2 Hf at 2.81 Å and 3 Rh at 2.82 Å [cuboctahedron]"}, "lowest_mixture_of_other_formulas": [{"formula": "HfPt3", "space_group": "P6_3/mmc", "share_of_atoms": 0.56, "formation_energy_eV_per_atom": -1.15, "structure_is_from": "the Materials Project"}, {"formula": "HfPt8", "space_group": "I4/mmm", "share_of_atoms": 0.24, "formation_energy_eV_per_atom": -0.561, "structure_is_by_analogy": true}, {"formula": "Rh5Pt", "space_group": "Cmmm", "share_of_atoms": 0.2, "formation_energy_eV_per_atom": -0.017, "structure_is_from": "Alexandria"}], "energy_above_that_mixture_meV_per_atom": 80}, "structure": {"cell": {"a": 4.867, "b": 8.483, "c": 4.839, "beta": 109.95}, "sites": [["Hf", "2a", 0, 0, 0], ["Rh", "2d", 0, 0.5, 0.5], ["Pt", "4g", 0, 0.3361, 0], ["Pt", "4h", 0, 0.168, 0.5]], "relaxed_in": "r²SCAN", "before_relaxation": {"source": "a calculated one from the Alexandria database", "space_group": "C2/m", "cell": {"a": 4.901, "b": 8.538, "c": 4.877, "beta": 109.96}, "sites": [["Hf", "2a", 0, 0, 0], ["Rh", "2d", 0, 0.5, 0.5], ["Pt", "4g", 0, 0.3359, 0], ["Pt", "4h", 0, 0.1679, 0.5]]}}, "notes_on_the_results": {"notes": ["No lower state came from starting with parallel or opposed spins."]}, "run_times": {"relaxation_and_ground_state": ["The learned potential PET-MAD, first guess at the structure, which DFT may not use (6 atoms): 13 s on 4 vCPUs (AMD EPYC).", "Our DFT code, r²SCAN single point, 9 runs (6 atoms): from 13 s (392 k-points, light settings) to 39 s (10×10×10 k-mesh) on 4 vCPUs (Intel Xeon), summing to 3.4 min.", "Our DFT code, r²SCAN single point, 4 runs (12 atoms, spin-polarised, light settings): from 14 s (196 k-points) to 19 s (210 k-points) on 16 vCPUs (AMD EPYC), summing to 65 s.", "Our DFT code, r²SCAN relaxation, 2 runs (6 atoms): 10 s (448 k-points, 5 steps) and 13 s (10×10×10 k-mesh, 4 steps) on 16 vCPUs (AMD EPYC).", "Our DFT code, r²SCAN single point with band energies (6 atoms, 8×8×8 k-mesh, bands at 654 k-points): 11 s on 16 vCPUs (AMD EPYC).", "Our DFT code, r²SCAN single point with density of states (6 atoms, 192 k-points, 1,536-point k-mesh for the density of states): 10 s on 16 vCPUs (AMD EPYC).", "Our DFT code, r²SCAN+SOC single point with density of states (6 atoms, 192 k-points, 1,536-point k-mesh for the density of states): 50 s on 16 vCPUs (Intel Xeon).", "Together these used 57 vCPU-minutes."]}}